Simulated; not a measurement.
{"formula": "KMg6(P3O10)(P2O7)2", "space_group": "P2_1/m", "property": "Bader charges", "method": {"name": "r²SCAN, with Bader's analysis of the density", "program": "our DFT code", "known_error": "In our tests on over 100 crystals, our DFT code's and VASP's mean charges of an element differed by 0.01 e in the median, and by about 0.3 e at most, in perchlorates, where our DFT code's match a calculation with all the electrons."}, "notes": ["A Bader charge is not an oxidation state: in a salt it's usually smaller, and in an alloy it also counts how the atoms share the space.", "Our own script averages the atoms' charges, and gives any maximum of the density on a bond between two like atoms of a non-metal or metalloid to those atoms.", "The remaining notes are on the crystal's structure and ground state.", "The gap in r²SCAN is typically 20 to 30% too narrow, by our tests."], "structure": {"cell": {"a": 5.273, "b": 26.399, "c": 6.376, "beta": 107.36}, "sites": [["K", "2e", 0.2442, 0.25, 0.1244], ["Mg", "4f", 0.2881, 0.5503, 0.8106], ["Mg", "4f", 0.3089, 0.0963, 0.4062], ["Mg", "4f", 0.361, 0.6832, 0.2353], ["P", "2e", 0.0626, 0.25, 0.5901], ["P", "4f", 0.2019, 0.1093, 0.8706], ["P", "4f", 0.1986, 0.5251, 0.2969], ["P", "4f", 0.2315, 0.6675, 0.7028], ["O", "2e", 0.3539, 0.25, 0.7133], ["O", "2e", 0.864, 0.25, 0.7183], ["O", "4f", 0.0081, 0.6477, 0.1332], ["O", "4f", 0.0186, 0.2032, 0.4318], ["O", "4f", 0.073, 0.0566, 0.7707], ["O", "4f", 0.086, 0.6183, 0.709], ["O", "4f", 0.0962, 0.0276, 0.3261], ["O", "4f", 0.3312, 0.5274, 0.1175], ["O", "4f", 0.3461, 0.6935, 0.9198], ["O", "4f", 0.3698, 0.124, 0.7211], ["O", "4f", 0.3677, 0.5481, 0.5134], ["O", "4f", 0.3744, 0.0954, 0.1019], ["O", "4f", 0.4231, 0.6662, 0.5652]], "relaxed_in": "r²SCAN", "starting_structure": "a calculated one from the Materials Project"}, "values": {"mean_charges_e": {"K": 0.89, "Mg": 1.79, "P": 3.89, "O": -1.62}, "mean_basin_volumes_Å3": {"K": 18.7, "Mg": 4.9, "P": 2.7, "O": 14.8}}, "ground_state": {"method": "r²SCAN", "program": "our DFT code", "energy_above_hull_meV_per_atom": 0, "magnetic_order": "none"}, "run_times": {"this_property": ["Our DFT code, r²SCAN single point with Bader charges (76 atoms, 48 k-points): 75 s on 16 vCPUs (AMD EPYC)."]}}